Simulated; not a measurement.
{"formula": "C3H6N2O2S", "space_group": "P2_1/c", "property": "effective masses", "method": {"name": "r²SCAN+rVV10 without spin–orbit coupling or phonons, as the bare bands' conductivity masses, averaged over each edge's carriers at 300 K", "program": "The DFT code and BoltzTraP2 26.3.1"}, "notes": ["A carrier's mass is the harmonic mean over directions.", "The distance to the next band is the least at one k-point, among the states within 0.1 eV of the edge.", "Coordinates of k are in the reciprocal axes of the conventional cell.", "The remaining notes are on the crystal's structure and ground state.", "In a crystal of molecules, the gap in r²SCAN+rVV10 was typically 35 to 45% narrower than by G₀W₀ in our tests."], "caution": "Some of these results are doubtful; see the notes after them.", "structure": {"cell": {"a": 10.651, "b": 5.103, "c": 13.997, "beta": 136.24}, "sites": [["C", "4e", 0.0855, 0.1196, 0.213], ["C", "4e", 0.2479, 0.1888, 0.6434], ["C", "4e", 0.3839, 0.0022, 0.57], ["H", "4e", -0.0168, 0.0248, 0.1125], ["H", "4e", 0.0284, 0.1679, 0.2512], ["H", "4e", 0.2038, -0.0058, 0.2871], ["H", "4e", 0.2893, 0.6989, 0.1324], ["H", "4e", 0.3906, 0.0931, 0.0693], ["H", "4e", 0.4749, 0.2379, 0.5157], ["O", "4e", 0.2569, 0.0788, 0.1275], ["O", "4e", 0.4135, 0.7087, 0.0451], ["N", "4e", 0.3094, -0.0115, 0.621], ["N", "4e", 0.4187, 0.2355, 0.5514], ["S", "4e", 0.1513, 0.0724, 0.6978]], "relaxed_in": "r²SCAN+rVV10", "starting_structure": "a calculated one from the Materials Project"}, "values": {"electron_mass_mₑ": 2.8, "electron_masses_by_direction_mₑ": {"at 22° from c": 2.0, "along b": 2.7, "at 22° from the normal to the bc plane": 5.2}, "electron_density_of_states_mass_mₑ": 2.6, "effective_density_of_conduction_states_at_300_K_per_cm3": 1.1e+20, "conduction_bottom_at": "zone-boundary point k = (0.5, 0, 0)", "distance_to_the_next_conduction_band_eV": 0.02, "hole_mass_mₑ": 7.2, "hole_masses_by_direction_mₑ": {"along b": 5.7, "along a": 6.9, "normal to the ab plane": 11}, "hole_density_of_states_mass_mₑ": 8.2, "effective_density_of_valence_states_at_300_K_per_cm3": 5.9e+20, "valence_top_at": "near k = (0.1, 0, 0.17)", "distance_to_the_next_valence_band_eV": 0.0}, "ground_state": {"method": "r²SCAN+rVV10", "program": "dft", "energy_above_hull_meV_per_atom": 96, "magnetic_order": "none"}, "notes_on_the_results": {"on_the_method": {"known_error": "We have no test on crystals of molecules or on bands as narrow as its holes', whose masses depend strongly on the functional, and whose real carriers often hop as small polarons."}}, "run_times": {"this_property": ["r²SCAN+rVV10 single point with band energies, 7 runs (56 atoms, 24 k-points): from 7 s (bands at 1 k-point) to 66 s (bands at 320 k-points) on 16 vCPUs, summing to 3.3 min.", "BoltzTraP2, band interpolation and Boltzmann transport (56 atoms, 8 bands, 459 irreducible k-points): 17 s on 4 vCPUs (Intel Xeon).", "Together these used 54 vCPU-minutes."]}}